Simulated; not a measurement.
{"formula": "Ac2RuO6H", "space_group": "P2_1/c", "property": "Bader charges", "method": {"name": "r²SCAN, with Bader's analysis of the density", "program": "our DFT code", "known_error": "In our tests on over 100 crystals, our DFT code's and VASP's mean charges of an element differed by 0.01 e in the median, and by about 0.3 e at most, in perchlorates, where our DFT code's match a calculation with all the electrons."}, "notes": ["A Bader charge is not an oxidation state: in a salt it's usually smaller, and in an alloy it also counts how the atoms share the space.", "Our own script averages the atoms' charges, and gives any maximum of the density on a bond between two like atoms of a non-metal or metalloid to those atoms.", "The values leave out spin–orbit coupling.", "The remaining notes are on the crystal's structure and ground state.", "The magnetic orders were compared without spin–orbit coupling, which is strong on Ru, and can change which is lowest.", "r²SCAN can choose the wrong magnetic order, or give one to a crystal that really has none."], "caution": "The crystal's structure or ground state is in some doubt; see the notes after the results.", "structure": {"cell": {"a": 4.946, "b": 8.796, "c": 7.274, "beta": 116.1}, "sites": [["Ac", "4e", 0.4171, 0.1912, 0.6142], ["Ru", "2a", 0, 0, 0], ["O", "4e", 0.1537, 0.7087, 0.533], ["O", "4e", 0.2758, 0.0672, 0.8867], ["O", "4e", 0.3071, 0.0594, 0.2739], ["H", "2b", 0.5, 0, 0]], "relaxed_in": "r²SCAN", "starting_structure": "a calculated one from the Alexandria database"}, "values": {"mean_charges_e": {"Ac": 2.32, "Ru": 2.07, "O": -1.22, "H": 0.61}, "mean_basin_volumes_Å3": {"Ac": 22.0, "Ru": 9.8, "O": 14.5, "H": 1.1}}, "ground_state": {"method": "r²SCAN", "program": "our DFT code", "energy_above_hull_meV_per_atom": 39, "magnetic_order": "antiferromagnetic"}, "notes_on_the_results": {"notes": ["The remaining notes are on the crystal's structure and ground state.", "Without a U, the gap in r²SCAN of a compound with moments on an open d shell can be several times too narrow."]}, "run_times": {"this_property": ["Our DFT code, r²SCAN single point with Bader charges (40 atoms, 72 k-points, spin-polarised): 33 s on 16 vCPUs (AMD EPYC)."]}}